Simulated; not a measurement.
{"formula": "CuMg6CoO8", "space_group": "P4/mmm", "property": "orbital make-up of the electronic states", "method": {"name": "r²SCAN+U (U = 2.3 eV on Co), with Löwdin's projections of the states", "program": "our DFT code", "known_error": "In our tests on eleven compounds of Cr to Ni, VASP's U, which acts on other orbitals than our DFT code's, gave the d states 1 to 9 points more of the valence edge, in one made the lowest empty state another band's, and moved the d states' centre up by up to 0.4 eV and the anion's p down by up to 0.6 in the five where those were compared, while another choice of orbitals often changes a share by 10 to 60% of itself."}, "notes": ["Our DFT code projects the states on free atoms' orbitals, made orthogonal by Löwdin's method, and our own script averages over energy, so counts and shares are approximate.", "A shell's centre is the mean energy of the middle 80% of its filled states, over all its element's atoms, and its marks are the means around their 10% and 90% points. Its count includes its share of the bonds, so a formally empty shell has one too.", "What a shell has below the lowest energy that is counted, as in the 2s bands of N, O and F, is left out, so its count can be short.", "Energies are from the Fermi level, and states are counted down to −12 eV. A shell may have gaps between its marks, so its centre is a mean and needn't be a level. Weight in a distant band can pull a mark far out, and the centre too.", "The U lowers the filled states of the shell that it acts on and raises the empty ones, so these figures depend on its size.", "Densities of states are of both spins, and are converged to about 5%, except beside narrow peaks and in dips. Those at the Fermi level are averaged over about 0.1 eV, so beside a steep edge they take in its tail.", "The rest of the states lies in shells that aren't named, such as most elements' outer s, or in no orbital, as between the atoms. Most metals' empty p shells aren't projected on, so their neighbours' counts and shares take in part of that weight.", "The remaining notes are on the crystal's structure and ground state.", "r²SCAN binds monovalent Cu in oxides too weakly against divalent Cu and the metal, by about 0.1 eV for each Cu atom in our test against measurement. So it makes Cu₂O unstable against CuO and Cu, though the real one is stable.", "r²SCAN+U can choose the wrong magnetic order, or give one to a crystal that really has none."], "caution": "The crystal's structure or ground state is in some doubt; see the notes after the results.", "values": {"filled_shells": {"Cu 3d": {"electrons_per_atom": 9.3, "centre_eV": -2.74, "lower_mark_eV": -5.4, "upper_mark_eV": -1.2}, "Co 3d": {"electrons_per_atom": 7.2, "centre_eV": -4.01, "lower_mark_eV": -6.8, "upper_mark_eV": -1.6}, "O 2p": {"electrons_per_atom": 5.4, "centre_eV": -4.34, "lower_mark_eV": -6.5, "upper_mark_eV": -2.5}}, "states_at_the_fermi_level_per_eV_per_atom": 0.061, "mean_states_per_eV_per_atom_in_ranges_from_the_fermi_level": {"−1.5 to 0 eV": 0.12, "−0.3 to 0 eV": 0.065, "0 to 0.3 eV": 0.066, "0 to 1.5 eV": 0.042}, "shares_at_the_fermi_level_percent": {"Cu 3d": 59, "O 2p": 35, "Co 3d": 2, "the rest": 4}, "states_at_the_fermi_level_per_eV_per_atom_of_its_element": {"Cu 3d": 0.58, "Co 3d": 0.015, "O 2p": 0.043}}, "structure": {"cell": {"a": 4.221, "c": 8.386}, "sites": [["Cu", "1a", 0, 0, 0], ["Mg", "1c", 0.5, 0.5, 0], ["Mg", "1d", 0.5, 0.5, 0.5], ["Mg", "4i", 0, 0.5, 0.2481], ["Co", "1b", 0, 0, 0.5], ["O", "2e", 0, 0.5, 0.5], ["O", "2f", 0, 0.5, 0], ["O", "2g", 0, 0, 0.2495], ["O", "2h", 0.5, 0.5, 0.2501]], "relaxed_in": "r²SCAN+U (U = 2.3 eV on Co)", "starting_structure": "a calculated one from the Materials Project"}, "ground_state": {"method": "r²SCAN+U", "program": "our DFT code", "energy_above_hull_meV_per_atom": 21, "magnetic_order": "ferrimagnetic"}, "notes_on_the_results": {"notes": ["Within 1.5 eV of the Fermi level the density of states, per eV and atom and averaged over about 0.1 eV, is highest (0.25) at the lower end of that range. Unaveraged, it is under 0.002, as in a gap or a very light band, from about +1.14 to +1.59 eV.", "The remaining notes are on the crystal's structure and ground state.", "The electrons with a U may settle in several states, and this is the lowest that a search found in this cell.", "The ground state's Fermi level lies about 1.2 eV below a gap of about 0.4 eV, with 1 hole between them for every 16 atoms.", "The crystal comes out as a metal with its U, which suits insulators: a U favours moments, and an order of charges or orbitals that would open a gap can be missed."]}, "run_times": {"this_property": ["Our DFT code, r²SCAN+U single point with density of states, 2 runs (16 atoms, 2,048-point k-mesh for the density of states, spin-polarised): 90 s (405 k-points) and 2.8 min (1,183 k-points) on 16 vCPUs (AMD EPYC)."]}}